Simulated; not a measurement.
{"formula": "IO2F", "space_group": "P2_12_12_1", "property": "Seebeck coefficient against doping and temperature", "of": {"carriers": "electrons"}, "method": {"name": "Boltzmann equation at a constant relaxation time, on HSE06's bands with spin–orbit coupling, as our own script fitted them to its levels and r²SCAN's", "program": "The DFT code and BoltzTraP2 26.3.1", "known_error": "In our only tests with gaps over 1 eV in r²SCAN, on three oxides and TiCoSb, whose gaps reach 2.2 eV, it fell short of all 14 measured coefficients, typically by a third."}, "notes": ["BoltzTraP2 interpolated the bands from 131 k-points that symmetry leaves distinct, and misses further points near the edges by about 2 meV.", "Each mass is that of one parabolic band with as many electrons and the same conductivity or Seebeck coefficient.", "The values without an axis are for grains of all orientations side by side.", "While one sign of carrier conducts, the coefficient depends on how the relaxation time changes with energy, and not on its length. The second set of values has scattering in proportion to the density of states, which in doped crystals missed measurements by more, nearly always falling short, and sometimes had the wrong sign.", "The highest power factor is sought among the dopings of 10¹⁷ to 10²¹ per cm³ that give the coefficient the carriers' own sign, and leave the Fermi level within 0.5 eV of the gap.", "Doping only moves the Fermi level in the static crystal's bands, which is crude at 10²¹ per cm³. Phonon drag and polarons are left out, and whether the crystal can be so doped or so heated isn't calculated.", "The remaining notes are on the crystal's structure and ground state.", "The gap of a halide in r²SCAN+rVV10 is typically 25 to 35% too narrow, by our tests.", "With spin–orbit coupling a gap in r²SCAN+rVV10 is usually too narrow, so it needn't be nearer the real one than the gap without."], "structure": {"cell": {"a": 5.341, "b": 5.613, "c": 7.572}, "sites": [["I", "4a", 0.2092, 0.1071, 0.1677], ["O", "4a", 0.0696, 0.4479, 0.2567], ["O", "4a", 0.1031, 0.1682, 0.9488], ["F", "4a", 0.1313, 0.1793, 0.5808]], "relaxed_in": "r²SCAN+rVV10", "starting_structure": "a measured one from the Crystallography Open Database"}, "values": {"net_doping_per_cm3": [1e+18, 1e+19, 1e+20, 1e+21], "seebeck_coefficient_microvolt_per_K": {"300 K": [-536, -338, -144, -34], "600 K": [-608, -410, -214, -67], "900 K": [-656, -458, -262, -100]}, "seebeck_coefficient_with_scattering_by_density_of_states_microvolt_per_K": {"300 K": [-518, -319, -121, -13], "600 K": [-574, -376, -178, -23], "900 K": [-610, -412, -214, -39]}, "seebeck_coefficient_by_axis_microvolt_per_K": {"a": {"300 K": [-533, -335, -143, -27], "600 K": [-606, -408, -212, -51], "900 K": [-647, -449, -252, -72]}, "b": {"300 K": [-536, -338, -144, -35], "600 K": [-609, -411, -216, -74], "900 K": [-661, -463, -268, -114]}, "c": {"300 K": [-536, -338, -144, -35], "600 K": [-607, -409, -213, -63], "900 K": [-652, -454, -257, -86]}}, "conductivity_over_relaxation_time_1e18_per_ohm_m_s": {"300 K": [0.02, 0.2, 2.3, 24], "600 K": [0.023, 0.23, 2.4, 23], "900 K": [0.023, 0.23, 2.4, 22]}, "conductivity_over_relaxation_time_by_axis_1e18_per_ohm_m_s": {"a": {"300 K": [0.0086, 0.087, 0.95, 9.8], "600 K": [0.0096, 0.096, 0.99, 9.1], "900 K": [0.0096, 0.096, 0.96, 8.1]}, "b": {"300 K": [0.032, 0.32, 3.5, 38], "600 K": [0.036, 0.36, 3.7, 38], "900 K": [0.037, 0.37, 3.8, 37]}, "c": {"300 K": [0.02, 0.21, 2.3, 24], "600 K": [0.023, 0.23, 2.4, 23], "900 K": [0.023, 0.23, 2.3, 21]}}, "fermi_level_above_the_conduction_band_bottom_eV": {"300 K": [-0.1, -0.04, 0.04, 0.31], "600 K": [-0.25, -0.12, 0.01, 0.29], "900 K": [-0.41, -0.23, -0.03, 0.27]}, "conductivity_mass_in_electron_masses": {"300 K": [1.4, 1.4, 1.2, 1.2], "600 K": [1.2, 1.2, 1.2, 1.2], "900 K": [1.2, 1.2, 1.2, 1.3]}, "seebeck_mass_in_electron_masses": {"300 K": [1.4, 1.4, 1.2, 1.1], "600 K": [1.2, 1.2, 1.2, 1.2], "900 K": [1.2, 1.2, 1.2, 1.2]}, "highest_power_factor_over_relaxation_time_1e10_W_per_m_K2_s": {"300 K": 4.7, "600 K": 12, "900 K": 23}, "doping_at_that_power_factor_per_cm3": {"300 K": 1e+20, "600 K": 3e+20, "900 K": 6e+20}, "seebeck_coefficient_at_that_power_factor_microvolt_per_K": {"300 K": -141, "600 K": -135, "900 K": -130}, "gap_of_these_bands_eV": 3.96}, "ground_state": {"method": "r²SCAN+rVV10", "program": "dft", "energy_above_hull_meV_per_atom": 0, "magnetic_order": "none"}, "notes_on_the_results": {"notes": ["The bands are r²SCAN's, corrected by a fit to HSE06's own levels at 38 k-points. Near the edges the fit misses a point that is left out of it by about 5 meV, on average.", "The bands have a gap of 3.96 eV, against a gap of 3.12 eV in r²SCAN with spin–orbit coupling.", "Within 0.3 eV of their bottom, the conduction bands have minima at a point near k = (0, 0.01, 0.08) (one valley, in one spin–orbit branch). Here k is in the reciprocal axes of the conventional cell. Valleys with a barrier of under 15 meV between them count as one. Where the coupling parts the spins, a valley that is named for a point may lie beside it.", "The remaining notes are on the crystal's structure and ground state.", "An estimate puts this formula's other structure higher. It rests on a stored DFT result in the DFT code's r²SCAN, shifted by a fit to the scale of the DFT code's r²SCAN+rVV10. Only the shift depends on a structure that a learned potential relaxed."]}, "run_times": {"this_property": ["r²SCAN single point, 2 runs (16 atoms): 10 s (36 k-points) and 49 s (180 k-points) on 4 vCPUs (AMD EPYC).", "r²SCAN single point with band energies (16 atoms, 36 k-points, bands at 73 k-points): 13 s on 16 vCPUs (AMD EPYC).", "r²SCAN single point with band energies, 2 runs (16 atoms, 36 k-points): 15 s (bands at 7 k-points) and 21 s (bands at 8 k-points) on 4 vCPUs (AMD EPYC).", "r²SCAN+SOC single point with band energies, 4 runs (16 atoms, 36 k-points): from 13 s (bands at 8 k-points) to 46 s (bands at 96 k-points) on 16 vCPUs, summing to 93 s.", "Gaussian-process model of a hybrid's correction to the bands, 3 runs: 1 s each on 4 vCPUs (AMD EPYC), summing to 3 s.", "HSE06+SOC single point with band energies, 3 runs (16 atoms, 3×3×3 k-mesh, light settings): from 2.4 min (bands at 9 k-points) to 8.8 min (bands at 12 k-points) on 16 vCPUs, summing to 15 min.", "BoltzTraP2, band interpolation and Boltzmann transport (16 atoms, 26 bands, 131 irreducible k-points): 7 s on 4 vCPUs (AMD EPYC).", "BoltzTraP2, band interpolation and search for valleys (16 atoms, 26 bands, 131 irreducible k-points): 2 s on 4 vCPUs (AMD EPYC).", "Together these used 4.6 vCPU-hours."]}}